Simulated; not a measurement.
{"formula": "TlYV2O8", "space_group": "I-4m2", "property": "spin–orbit splittings at the band edges", "method": {"name": "r²SCAN with spin–orbit coupling", "program": "dft", "known_error": "In our tests on 11 semiconductors with no atom heavier than tellurium, r²SCAN's split-off energies were typically 5% under the measured ones (in Carrier and Wei, arXiv:cond-mat/0403409), while its gaps are usually too narrow, and its spin splittings have had only one test against measurement (Sakano et al., arXiv:1205.3005)."}, "notes": ["The bands, and so the gap, were made self-consistent with spin–orbit coupling, with no atom moved.", "The remaining notes are on the crystal's structure and ground state.", "In our tests on thirteen oxides of pentavalent V, the gap in r²SCAN was from 13% narrower than the measured one to 30% wider, and more often wider."], "values": {"r²SCAN_gap_without_the_coupling_eV": 2.1, "r²SCAN_gap_with_the_coupling_eV": 2.11, "valence_top_at": "Γ", "conduction_bottom_at": "Γ", "valence_spin_splitting_meV": 0, "valence_spin_splitting_coefficient_α_eV_Å": "under 0.05", "conduction_spin_splitting_meV": 0, "conduction_spin_splitting_coefficient_α_eV_Å": "under 0.05"}, "structure": {"cell": {"a": 7.065, "c": 6.347}, "sites": [["Tl", "2a", 0, 0, 0], ["Y", "2c", 0, 0.5, 0.25], ["V", "2b", 0, 0, 0.5], ["V", "2d", 0, 0.5, 0.75], ["O", "8i", 0.1889, 0, 0.6676], ["O", "8i", 0.3143, 0, 0.0768]], "relaxed_in": "r²SCAN", "starting_structure": "a calculated one from the Alexandria database"}, "ground_state": {"method": "r²SCAN", "program": "dft", "energy_above_hull_meV_per_atom": 32, "magnetic_order": "none"}, "notes_on_the_results": {"notes": ["Without the coupling, the valence edge at Γ has three levels within 188 meV. With it, the second pair of levels there lies 177 meV lower than the first, and the third 193 meV lower. The closest fit to one threefold level has a split-off energy of 22 meV. That doesn't count as a value, since unrelated levels can fit so small an energy by chance.", "Without the coupling, the conduction edge isn't a threefold level that lies clear of the other bands, so it gets no split-off energy.", "Spins at the valence edge: the band's two branches lie within 1 meV of each other. Near Γ they have no splitting that is linear in k, or one with a coefficient under 0.05 eV Å. The fit gives about 0.010, which is too small to be resolved here.", "Spins at the conduction edge: the band's two branches lie within 1 meV of each other. Near Γ they have no splitting that is linear in k, or one with a coefficient under 0.05 eV Å. The fit gives about 0.026, which is too small to be resolved here."]}, "run_times": {"this_property": ["r²SCAN+SOC single point with band energies (12 atoms, 4×4×4 k-mesh, with a search for the band edges over many further k-points): 12 s on 16 vCPUs (AMD EPYC)."]}}